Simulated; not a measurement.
{"formula": "C4H4CaO6", "space_group": "C2/c", "property": "point defect", "of": {"defect": "Cl on O's site", "site": ["O", "8f", 0.1048, 0.4605, 0.7988]}, "method": {"name": "HSE06 supercell at one k-point, with the atoms held where r²SCAN+rVV10 left them after a search in PBEsol, and corrected for its size", "program": "VASP 6.6.1, with our DFT code for the band gap and the permittivities, and pydefect 0.10.1 for the correction"}, "notes": ["Only the nearest neighbours are listed, so longer bonds may be left out.", "The remaining notes are on the crystal's structure and ground state.", "The gap in r²SCAN+rVV10 is typically 20 to 30% too narrow, by our tests."], "caution": "Some of these results are doubtful; see the notes after them.", "structure": {"cell": {"a": 17.462, "b": 7.839, "c": 9.404, "beta": 121.6}, "sites": [["Ca", "8f", 0.1249, 0.2308, 0.2989], ["H", "8f", 0.0745, 0.4044, 0.8511], ["H", "8f", 0.1313, 0.1044, 0.9347], ["H", "8f", 0.1549, 0.4186, 0.6509], ["H", "8f", 0.2298, 0.2237, 0.8866], ["C", "8f", 0.0262, 0.305, 0.5317], ["C", "8f", 0.1146, 0.351, 0.6906], ["C", "8f", 0.1656, 0.1863, 0.7763], ["C", "8f", 0.1886, 0.088, 0.6638], ["O", "8f", 0.0329, 0.2305, 0.419], ["O", "8f", 0.0482, 0.3393, 0.9859], ["O", "8f", 0.1048, 0.4605, 0.7988], ["O", "8f", 0.1152, 0.0805, 0.8193], ["O", "8f", 0.1695, 0.0676, 0.1419], ["O", "8f", 0.2261, 0.1683, 0.5999]], "relaxed_in": "r²SCAN+rVV10", "starting_structure": "a measured one from the Crystallography Open Database"}, "values": {"host_band_gap_eV": 6.31, "stable_charges": null, "transition_levels": [{"charges": "+1/0", "above_valence_band_eV": 3.97, "below_conduction_band_eV": 2.34}]}, "ground_state": {"method": "r²SCAN+rVV10", "program": "our DFT code", "energy_above_hull_meV_per_atom": 133, "magnetic_order": "none"}, "notes_on_the_results": {"notes": ["Charges from +1 to −3 were calculated, in a supercell of 120 atoms whose images lie 9.6 Å apart. There, at one mean-value k-point, away from Γ, VASP relaxed 20 defect structures with PBEsol, and then, with r²SCAN+rVV10, the best at each charge that the defect held. A relaxation stops, often at its first step in the second functional, once it is predicted to gain under 4 meV more in the first or 8 meV in the second, and that gain is counted. One that runs out of steps may have up to 50 meV left. The size correction (after Kumagai and Oba) uses a static permittivity of 4.7 to 5.5 by axis. Of three sites it is on the one that is lowest at a charge of +1, by 0.71 and 0.79 eV in PBEsol. Its other charges were started only there, and on another site its levels may differ. Of the six sites that O has, only three were calculated.", "VASP then ran HSE06 on five of the defect's structures and on the perfect cell, with the atoms held. Those are the states that were stable in r²SCAN or might become so, and the hybrid hasn't tested any other charge. The valence-band top is the perfect cell's highest level, moved by r²SCAN's step from its k-point to the true top, and the gap of 6.3 eV is HSE06's by our DFT code.", "The study in r²SCAN has these doubts. The closed shell at a charge of −1 came out unstable beside a stable open one, from whose structure it wasn't started. So a lower form or spin of it may have been missed, and its energy and levels aren't settled. A charge more negative than −1 would be unusual for this defect, and isn't counted. Its last electrons may be trapped on the host's atoms beside it. Whether a charge more negative than −1 is stable isn't known, since that turns on an energy that this method can't give. The hybrid ran only on its structures, so a level beside a charge of −1 and −2 isn't settled here either.", "As the Fermi level rises through the gap, the defect's charge seems to go from +1 to 0, then −2, then −3. (+1/0) lies 3.97 eV above the valence-band top and 2.34 eV below the conduction-band bottom. (0/−2) isn't settled, and came out 4.44 eV above the valence-band top and 1.87 eV below the conduction-band bottom. It takes more than one electron at once (negative U), and there the charge −1 lies 0.17 eV higher. (−2/−3) isn't settled, and came out 4.77 eV above the valence-band top and 1.54 eV below the conduction-band bottom.", "Counting from the valence-band top, the study from r²SCAN+rVV10's energies, in the same gap, has (+1/0) at 3.65 eV; (0/−2) at 4.35 eV; (−2/−3) at 4.66 eV. Not all of that study's levels are settled.", "At a charge of +1, it has 1 C at 1.77 Å and 1 H at 1.91 Å, where O had 1 H at 1.00 Å and 1 C at 1.41 Å, and lies 0.3 Å off the site, and one H atom has moved 0.9 Å away from the defect's site. At a charge of 0, with one unpaired electron and 68% of the atoms' spin on one C, it has 1 H at 1.70 Å, where O had 1 H at 1.00 Å, and lies 1.2 Å off the site, and one H atom has moved 0.9 Å away from the defect's site. At a charge of −2, with one unpaired electron and 77% of the atoms' spin on one C and two O, it has 1 H at 1.79 Å, where O had 1 H at 1.00 Å, and lies 1.3 Å off the site, and one H atom has moved 3.0 Å off its site. At a charge of −3, it has 1 H at 1.86 Å, where O had 1 H at 1.00 Å, and lies 1.3 Å off the site, and one H atom has moved 3.1 Å off its site.", "HSE06 often makes so wide a gap too narrow, by a few tenths of an eV or, in the widest, by over 2 eV, so levels may lie further from one edge or both than is given, and one just inside the true gap may be missed."], "on_the_method": {"known_error": "Twenty donors' levels were 0.13 eV from measured ones on average, but the eight deeper than 0.1 eV were 0.3 off and the worst 1.2."}}, "run_times": {"this_property": ["Our DFT code, r²SCAN single point, 2 runs (60 atoms): 9 s (24 k-points) and 16 s (72 k-points) on 16 vCPUs (AMD EPYC).", "Our DFT code, r²SCAN single point with band energies, 4 runs (60 atoms): from 12 s (24 k-points, bands at 15 k-points) to 33 s (24 k-points, bands at 64 k-points) on 16 vCPUs, summing to 75 s.", "Our DFT code, HSE06 single point (60 atoms, 16 k-points): 1.9 min on 16 vCPUs (AMD EPYC).", "Our DFT code, r²SCAN DFPT Γ-point phonons, permittivity and Born charges with their ground state (60 atoms, 24 k-points, further k-points of its own for the field's response): 5.1 min on 16 vCPUs (Intel Xeon).", "pydefect, finite-size charge corrections, 31 runs: 2 to 4 s each on 4 vCPUs (AMD EPYC), summing to 86 s.", "Its runs, timed or not, include those on the perfect crystal, and the semilocal search for the defect's structures."]}}